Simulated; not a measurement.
{"formula": "Cu2ZnInSe4", "space_group": "I-42m", "property": "optical response and colour of a metal", "method": {"name": "r²SCAN", "program": "dft", "known_error": "In our tests on 21 metals, its reflectance near 633 nm missed the measured one by 4 percentage points in the median, but by 19 to 28 in copper, TiN and AuAl₂, and in an earlier test by 38 in VN."}, "notes": ["The spectrum is that of independent particles, without local fields or spin–orbit coupling. The free electrons' damping isn't calculated, but taken as 0.1 eV. The transitions between bands are smeared by 0.1 eV, and their lifetimes, which would smooth peaks and dips, are left out.", "A reflectance is a flat surface's at normal incidence, and the colour is that of its mirror reflection in daylight. They and ε are means over polarisations. The film is free-standing and has that mean ε, and the sunlight is AM1.5G. The sphere is far smaller than the wavelength, and a value for a range is a mean over photon energy.", "r²SCAN puts the filled d bands of Cu too high, so any transitions from them begin too low, in a true metal by some tenths of an eV.", "The lowest plasmon is taken as the first energy at which ε₁ rises through zero with an ε₂ under 2, or under 5 if that zero is sharp. The strongest peak of energy loss can lie far higher."], "structure": {"cell": {"a": 5.668, "c": 11.435}, "sites": [["Cu", "4d", 0, 0.5, 0.25], ["Zn", "2a", 0, 0, 0], ["In", "2b", 0, 0, 0.5], ["Se", "8i", 0.2382, 0.2382, 0.1343]], "relaxed_in": "r²SCAN", "starting_structure": "a calculated one from the Alexandria database"}, "values": {"unscreened_plasma_energy_of_free_electrons_eV": 2.77, "least_unscreened_plasma_energy_over_polarisations_eV": 2.55, "polarisation_of_plasmon_and_onset": "across c", "lowest_plasmon_eV": 1.38, "interband_onset_eV": null, "width_of_clear_window_above_plasmon_eV": 0.44, "reflectance_percent": {"450 nm": 22, "550 nm": 19, "633 nm": 14, "650 nm": 13}, "permittivity_at_633_nm": {"ε1": 4.6, "ε2": 0.86}, "interband_ε2": {"0.5 eV": 15, "0.75 eV": 9.0, "1 eV": 3.9, "1.25 eV": 0.85, "1.5 eV": 0.25, "2 eV": 0.67, "3 eV": 3.1, "5 eV": 10}, "colour_CIELAB": {"L*": 50, "a*": -7, "b*": -7, "C*": 10}, "sunlight_absorbed_by_an_opaque_piece_percent": 70, "daylight_through_a_10_nm_film_percent": 82, "width_of_hyperbolic_range_eV": 0.0, "absorption_of_a_small_sphere_in_water_um2_per_um3": {"400 to 700 nm": 5.0, "700 to 1350 nm": 17}, "mean_interband_ε2_from_800_to_2500_nm": 5.3}, "ground_state": {"method": "r²SCAN", "program": "dft", "energy_above_hull_meV_per_atom": 17, "magnetic_order": "none"}, "notes_on_the_results": {"notes": ["The free electrons' plasma energy is 2.77 eV (2.9 across c and 2.5 along c). The plasmon is given for light polarised across c, where the crystal conducts best. With the transitions between bands, the lowest plasmon lies at 1.38 eV, where that polarisation's ε₁ rises through zero and ε₂, with the free electrons' part, is 0.65. By axis, the lowest plasmons are: 1.38 eV across c and 1.31 eV along c.", "Up to 8 eV, the mean ε₂ of the transitions between bands has local peaks of 10 at 5.0 eV and 8.6 at 6.8 eV. For light polarised across c, the ε₂ of the transitions between bands is already over 1 at 0.3 eV, the lowest energy that is looked at, so no onset is given. But it falls under 1 higher up. Counting only energies below 5 eV, it stays there longest from 1.23 eV, and that stretch ends at 1.82 eV. It stays under 1 from the plasmon up to 1.82 eV, which is a clear window of 0.44 eV.", "At 633 nm, depending on the polarisation, it reflects 13% across c and 16% along c, a contrast of 4 points by the unrounded values.", "Between 0.5 and 5 eV, a small sphere of it in water absorbs with its most prominent peak at 1.20 eV, where its cross-section for each volume is 63 μm² per μm³ and ε is −3.1 + 1.7i for the polarisation that absorbs most. The sphere's plasmon needs ε₁ near −3.5 and a small ε₂.", "From 7.00 eV to 7.12 eV, ε₁ is negative for one polarisation and positive for another, and that is the widest of several such stretches. But to count as hyperbolic it has to be larger in size than ε₂ in both, and no such range is 0.05 eV wide. Within that stretch it comes nearest at 7.10 eV, where ε is −0.16 + 7.4i across c and 0.20 + 8.6i along c."]}, "run_times": {"this_property": ["r²SCAN single point with independent-particle optics (8 atoms, 392 k-points, 196-point k-mesh for the optics, 116 bands, k·p interpolation between the k-points): 80 s on 4 vCPUs (AMD EPYC)."]}}